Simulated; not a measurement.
{"formula": "HgBeSe2", "space_group": "I-42d", "property": "point defect", "of": {"defect": "La on Hg's site"}, "method": {"name": "r²SCAN supercell at one k-point, searched from several starting structures in PBEsol, corrected for its size, and set against HSE06's band edges", "program": "VASP 6.6.1, with our DFT code for the band edges and the permittivity, and pydefect 0.10.1 for the correction"}, "notes": ["Charges from +1 to −1 were calculated, in a supercell of 48 atoms whose images lie 10.6 Å apart. There, at one mean-value k-point, away from Γ, VASP relaxed twelve defect structures with PBEsol, and then, with r²SCAN, the best at each charge that the defect held. A relaxation stops, often at its first step in the second functional, once it is predicted to gain under 4 meV more in the first or 8 meV in the second, and that gain is counted. One that runs out of steps may have up to 50 meV left. The size correction (after Kumagai and Oba) uses a static permittivity of 14.3 to 17.9 by axis.", "Where La has a partly filled d or f shell, its levels are less sure, since r²SCAN misplaces such a shell.", "Only the nearest neighbours are listed, so longer bonds may be left out.", "The remaining notes are on the crystal's structure and ground state.", "The gap in r²SCAN is typically 20 to 30% too narrow, by our tests."], "caution": "Some of these results are doubtful; see the notes after them.", "structure": {"cell": {"a": 5.743, "c": 10.849}, "sites": [["Hg", "4a", 0, 0, 0], ["Be", "4b", 0, 0, 0.5], ["Se", "8d", 0.3128, 0.25, 0.125]], "relaxed_in": "r²SCAN", "starting_structure": "a calculated one from the Alexandria database"}, "values": {"host_band_gap_eV": 1.86, "stable_charges": [1, 0], "further_charges_may_be_stable": true, "transition_levels": [{"charges": "+1/0", "above_valence_band_eV": null, "below_conduction_band_eV": null}], "formation_energy_with_fermi_level_at_valence_band_top_eV": {"+1": 0.59, "0": null, "-1": 4.31}, "formation_energy_with_fermi_level_in_mid_gap_eV": 1.52, "growth_for_these_energies": {"favours_the_defect": "most", "chemical_potentials_from_elements_at_0_K_eV": {"La": -5.09, "Hg": 0.0}, "in_equilibrium_with": ["the phases into which the crystal would decompose, in its place", "elemental Hg", "solid HgSe from the Materials Project", "solid La₂Se₃ (structure by analogy)"]}, "unpaired_electrons": {"+1": 0, "0": 1}}, "ground_state": {"method": "r²SCAN", "program": "our DFT code", "energy_above_hull_meV_per_atom": 30, "magnetic_order": "none"}, "notes_on_the_results": {"notes": ["Aligned by the mean electrostatic potential, HSE06's valence-band top lies 0.29 eV below r²SCAN's, and its conduction-band bottom 0.18 eV above r²SCAN's, whose gap is 1.38 eV with the supercell's settings. These values leave out spin–orbit coupling, which narrows the ground state's gap by 0.08 eV. Unless it is said below, a deep level stays put while those edges move, so its depth changes by that edge's shift.", "It isn't known whether the defect can turn negative.", "At a charge of +1, it has 4 Se at 2.86 Å, where Hg had 4 Se at 2.67 Å. At a charge of 0 the defect has the localised electron. 29% of its orbital is on one Hg, with 42% in all on four Se and 10% on one La nearby. The Hg's 4 bonds to Se, of 2.65 to 2.73 Å, lengthen by between 0.01 and 0.39 Å. The Hg moves 0.36 Å relative to those neighbours. Farther out, one La at 3.98 Å moves most, by 1.02 Å inwards.", "At a charge of −1 it or the atoms near it can rearrange, but the best such structure that was found misses being stable by 0.05 eV where it comes nearest: it has 6 Se at 2.81 to 3.38 Å, 1 Hg at 2.95 Å and 2 Be at 3.27 to 3.31 Å, where Hg had 4 Se at 2.67 Å (of which 1 Se is now 4.15 Å away), and lies 1.8 Å off the site, and one Hg atom has moved 0.7 Å away from the defect's site.", "These energies put the crystal 30 meV per atom above its competing phases of other formulas, which is within the functional's error, so it is taken as level with them, which narrows the chemical potentials' range or fixes them.", "These further numbers aren't settled. The distortion that traps the electron costs 0.60 eV, so that its light would peak at 1.20 eV.", "At a charge of 0 the electron is loosely trapped. In our tests such ones came out up to 1.1 eV deeper than in HSE06, so that charge's energy and levels aren't settled.", "These numbers aren't settled, and are only for information. With the Fermi level at the valence-band top, the formation energy came out at 2.39 eV at a charge of 0. A localised carrier's energy is from an orbital of the distorted cell without it, and moves with its band edge from r²SCAN to HSE06. Counted from the valence-band top, the runs put the level (+1/0) at 1.80 eV."], "on_the_method": {"known_error": "Twenty donors' levels were 0.15 eV from measured ones on average, but the seven deeper than 0.1 eV were 0.4 off and the worst 1.4; formation energies were 0.5 eV off for Schottky and Frenkel pairs, nearly all in halides, and a like calculation of neutral oxygen vacancies was 0.8 eV off."}}, "run_times": {"this_property": ["Our DFT code, r²SCAN single point (8 atoms, 75 k-points): 6 s on 4 vCPUs (AMD EPYC).", "Our DFT code, HSE06 single point with band energies (8 atoms, 75 k-points, bands at 1 k-point): 32 s on 16 vCPUs (AMD EPYC).", "Our DFT code, r²SCAN single point with band energies (8 atoms, 5×5×5 k-mesh, bands at 4 k-points): 8 s on 4 vCPUs (AMD EPYC).", "Our DFT code, r²SCAN DFPT Γ-point phonons, permittivity and Born charges with their ground state (8 atoms, 147 k-points, further k-points of its own for the field's response): 46 s on 16 vCPUs (AMD EPYC).", "pydefect, finite-size charge corrections, 16 runs: 2 to 3 s each on 4 vCPUs, summing to 34 s.", "Its runs, timed or not, include those on the perfect crystal, and any on an element, but not those behind its hull of competing phases."]}}